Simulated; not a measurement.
{"step": "cyclo[C(CH2)CHCHCHCH]* → cyclo[C(CH)CHCHCHCH]* + H*", "face": "Ir(111)", "about": "Part of a network of reactions for the thermal atomic layer deposition of Ir on itself. The slab was cut from the crystal at rev-vdW-DF2's lattice (a = 3.859 Å), and is 11.1 Å thick, with its lowest 67% of atoms held. In rev-vdW-DF2's tests of this slab with Cl, CO and an adatom, a finer k-mesh than the energies' moved an energy of adsorption by up to 0.02 eV (1.0%), a wider cell (where the site was the same) by 0.05 eV (2.3%), and more held layers by 0.06 eV (2.9%), where the percentages are of those energies' mean size.", "method": "Plane-wave PAW DFT in our DFT code. rev-vdW-DF2 made the structures and vibrations, from starts that learned potentials proposed, and r²SCAN+rVV10, optB88-vdW and RPBE are single points on those structures. optB88-vdW is close kin to rev-vdW-DF2, so their agreement shows little, and RPBE has no dispersion, so it binds large fragments too weakly. A star marks what is adsorbed. Each fragment is alone in its cell on a clean face, where a film that grows is crowded and rough. Energies are electronic, with no zero-point energy unless they say so. The slab is Ir96, with its lowest 64 atoms held, in a cell of 1.03 nm² by 27.5 Å, with a dipole correction. Its k-mesh is 2×2 shifted for structures and 3×3 shifted for energies, which are extrapolated from a Gaussian smearing of 0.2 eV. Each energy had a search for lower electronic states. rev-vdW-DF2's also tested for a magnet, and the other methods have spin only where it found one. Wavenumbers are with the slab held still, so by the reduced mass the stretch of a bond to one of its atoms is too low, by up to about half where that atom is much the lighter. Reactants and products are each at their lowest found, and apart, from runs that aren't among those timed here. Free molecules and solids were relaxed in rev-vdW-DF2 too, in cells and meshes of their own, and each method has one cutoff for them and the slab. Atoms count as bonded within 1.22 times the sum of their covalent radii plus 0.1 Å, and hollows of different stacking aren't told apart.", "search": "The learned potential PET-MAD began 18 scans and 40 guesses with the bonds half made, and refined the lowest, which it also tried at 24 other places. Another learned potential climbed from 32 copies of the lowest tops. DFT tried 1 of the lowest paths, and a lower one may exist. Moves between sites and conformers are taken to be faster than the step. One calculator jumped between all these structures, which is the likely cause of any warning on its trajectory's energy.", "known_errors": ["Against 15 barriers of small molecules on Ru, Rh, Ir and NiAl, derived from measurements (three are those of functionals that match molecular beams, one of them RPBE), the mean absolute error was 0.41 eV (46% of the mean size) in rev-vdW-DF2, 0.50 (55%) in r²SCAN+rVV10, 0.35 (39%) in optB88-vdW and 0.16 (18%) in RPBE. On average rev-vdW-DF2 put the 7 from the gas 0.56 eV (77%) too low, the 5 splittings on the surface 0.29 eV (31%) too low and the 3 recombinations 0.28 eV (22%) too high. In rev-vdW-DF2, 29 differences between them of over 0.2 eV (0.87 on average) were 58% off, and 86% had the right sign. So rev-vdW-DF2 missed our pass mark (0.2 eV and 25%, with differences under 50% off and 85% right in sign). RPBE met it. Trends between faces are barely tested. No measured case had a halogen, a precursor or a large ligand, or was on Mo or a silicide.", "A random 162 steps were searched again on PET-MAD alone, about three times as hard and from another seed. In rev-vdW-DF2 its top was over 0.1 eV lower (about 14% of a typical barrier) in 24, and that much higher in 11. Only 10 of the lower ones were converged saddles that lead to the products, and those were at most 0.5 eV lower.", "As a test of the program alone, VASP made r²SCAN+rVV10 single points on the same structures for 1099 steps of smaller fragments without spin. Its barriers differed from our DFT code's by a mean 0.004 eV (0.6% of their mean size), and by at most 0.03."], "outcome": "The top is a saddle that was converged on DFT's forces, with a negative curvature along its mode. DFT relaxations from its two sides gave the structures before and after it. Those could stop at 0.05 eV/Å, so either may be a shelf and no true minimum.", "top_above_the_reactants_eV": {"rev-vdW-DF2": 1.1, "r²SCAN+rVV10": 1.11, "optB88-vdW": 1.21, "RPBE": 1.19, "range": "0.11 eV, 10% of their mean size (0.11 eV without RPBE)"}, "top_above_the_free_molecule_eV": {"rev-vdW-DF2": -2.64, "r²SCAN+rVV10": -3.19, "optB88-vdW": -2.3, "RPBE": -0.76, "range": "2.43 eV, 109% of their mean size (0.89 eV without RPBE)", "signs": "agree"}, "reaction_energy_eV": {"rev-vdW-DF2": 0.59, "r²SCAN+rVV10": 0.54, "optB88-vdW": 0.68, "RPBE": 0.67, "range": "0.14 eV, 23% of their mean size (0.14 eV without RPBE)", "signs": "agree"}, "rates": {"about": "By transition-state theory, at kT/h over the highest in free energy of the top and the two sides, with no tunnelling, diffusion or count of equivalent paths. Where two fragments meet, a constant is per site, and is to be multiplied by both coverages. The adsorbate's atoms vibrate harmonically on a rigid slab, with imaginary modes and those under 50 cm⁻¹ raised to that, which understates the entropy of what is loosely bound.", "°C": [200, 300, 400], "forward": {"rev-vdW-DF2_zero_point_change_to_the_top_eV": -0.16, "rev-vdW-DF2_prefactor_over_the_top_at_300_°C_per_s": "5.0e+12", "log10_rate_constant_per_s": {"rev-vdW-DF2": [2.6, 4.5, 5.7], "r²SCAN+rVV10": [2.6, 4.4, 5.7], "optB88-vdW": [1.4, 3.4, 4.9], "RPBE": [1.7, 3.7, 5.1], "range": [1.2, 1.1, 0.8], "range_without_RPBE": [1.2, 1.1, 0.8]}}, "backward": {"rev-vdW-DF2_zero_point_change_to_the_top_eV": -0.03, "rev-vdW-DF2_prefactor_over_the_top_at_300_°C_per_s": "6.1e+12", "log10_rate_constant_per_s": {"rev-vdW-DF2": [7.7, 8.6, 9.2], "r²SCAN+rVV10": [7.0, 8.0, 8.8], "optB88-vdW": [7.4, 8.4, 9.0], "RPBE": [7.5, 8.5, 9.1], "range": [0.7, 0.6, 0.4], "range_without_RPBE": [0.7, 0.6, 0.4]}}, "from_the_gas": {"about": "Of an ideal gas that is trapped at every collision, and then either leaves or takes this step, on 15 sites a nm².", "collisions_per_site_and_s_at_10_Pa": [9100.0, 8300.0, 7700.0], "log10_chance_per_collision": {"rev-vdW-DF2": [0.0, 0.0, 0.0], "r²SCAN+rVV10": [0.0, 0.0, 0.0], "optB88-vdW": [0.0, 0.0, 0.0], "RPBE": [0.0, 0.0, -0.2], "range": [0.0, 0.0, 0.2], "range_without_RPBE": [0.0, 0.0, 0.0]}}}, "in_rev-vdW-DF2": {"apart": {"cyclo[C(CH2)CHCHCHCH]*": "C to 1 Ir (×5)", "cyclo[C(CH)CHCHCHCH]*": "C to 2 Ir; C to 1 Ir (×5)", "H*": "H to 1 Ir"}, "along_the_path": {"before": {"eV_against_the_top_on_the_structures_mesh": -1.07, "parting_C1–H2_Å": 1.1, "bonded": "C to 1 Ir (×5)"}, "top": {"eV_against_the_top_on_the_structures_mesh": 0.0, "parting_C1–H2_Å": 1.51, "bonded": "C to 2 Ir; H to 1 Ir; C to 1 Ir (×5)"}, "after": {"eV_against_the_top_on_the_structures_mesh": -0.41, "parting_C1–H2_Å": 2.45, "bonded": "C to 2 Ir; H to 1 Ir; C to 1 Ir (×5)"}}, "at_the_top": {"bonds_to_the_slab_Å": {"C1–Ir(s)": [2.12, 2.19], "H2–Ir(s)": [1.67], "C4–Ir(s)": [2.3], "C5–Ir(s)": [2.17], "C7–Ir(s)": [2.24], "C9–Ir(s)": [2.18], "C11–Ir(s)": [2.14]}, "own_bonds_Å": {"C1–C4": 1.49, "C4–C5": 1.49, "C5–C7": 1.43, "C7–C9": 1.49, "C4–C11": 1.45, "C9–C11": 1.51}, "bader_charge_e": -0.23, "bader_charges_e": {"C1": -0.2, "C4": -0.07, "C5": -0.09, "C7": -0.07, "C9": -0.08, "C11": -0.09}, "work_function_eV": {"clean": 5.75, "with_it": 4.52}, "d_band_centre_of_the_bonded_atoms_when_clean_eV": -2.13, "largest_move_of_a_slab_atom_Å": 0.22, "wavenumbers_cm-1": "837i 146 185 212 345 403 420 423 537 568 606 618 629 751 811 825 831 879 901 909 914 958 1033 1082 1154 1170 1238 1258 1319 1349 1902 2993 3026 3076 3085 3104", "structure_Å": "C1 0.00 0.00 1.76; H2 1.51 -0.04 1.87; H3 -0.16 -0.77 2.53; C4 -0.52 1.36 2.02; C5 -2.00 1.55 2.18; H6 -2.62 0.77 2.60; C7 -2.26 2.96 2.23; H8 -3.17 3.39 2.66; C9 -0.99 3.72 2.14; H10 -0.86 4.57 2.82; C11 0.09 2.67 2.09; H12 1.09 2.85 2.50; Ir(s) -1.17 -0.31 0.03; Ir(s) 1.53 -0.22 0.21; Ir(s) 0.20 2.19 0.01; Ir(s) -2.61 2.14 0.18; Ir(s) -1.16 4.52 0.12"}}, "notes": ["No barrier was sought between the gas and its adsorbed state."], "run_times": ["a search for a fragment's poses with the learned potential PET-MAD (108 atoms): 389 s on 16 vCPUs (AMD EPYC).", "a search for a step's saddles with the learned potential PET-MAD (108 atoms): 1,625 s on 16 vCPUs (AMD EPYC).", "rev-vdW-DF2 search for a saddle and its ends in our DFT code, with the learned potential PET-MAD choosing the steps (108 atoms): 531 s on 16 vCPUs (AMD EPYC).", "rev-vdW-DF2 relaxation of a slab in our DFT code (96 atoms): 58 s on 16 vCPUs (AMD EPYC).", "rev-vdW-DF2 single point on a slab in our DFT code, with a search for lower electronic states, 3 runs (96 to 108 atoms): 30 to 628 s each on 16 vCPUs (AMD EPYC).", "r²SCAN+rVV10 single point on a slab in our DFT code, with a search for lower electronic states, 2 runs (96 to 108 atoms): 206 to 227 s each on 16 vCPUs (AMD EPYC).", "optB88-vdW single point on a slab in our DFT code, with a search for lower electronic states, 2 runs (96 to 108 atoms): 52 to 92 s each on 16 vCPUs (AMD EPYC).", "RPBE single point on a slab in our DFT code, with a search for lower electronic states, 2 runs (96 to 108 atoms): 39 to 59 s each on 16 vCPUs (AMD EPYC).", "searches for saddles and their ends with a learned potential, and not DFT (108 atoms): 16 s on one shared H100.", "rev-vdW-DF2 force constants of an adsorbate by finite differences in our DFT code, 2 runs (108 atoms): 700 to 711 s each on 16 vCPUs (AMD EPYC)."]}